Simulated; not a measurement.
{"film": "amorphous In–Ga–Zn oxide (In:Ga:Zn = 3:2:1)", "defect": "one added F", "series": "Added F atoms in amorphous In–Ga–Zn oxide (In:Ga:Zn = 3:2:1), from site to site", "method": "Plane-wave PAW DFT in our DFT code, at the one k-point (¼, ¼, ¼) and at the film's own fixed lattice. r²SCAN found the structures, with the middle of a smooth cutoff at 330 eV in the searches and then at 540 eV. HSE06, DD-PBE0 and HISS are single points at those structures, at 510 eV. DD-PBE0 has 1/ε∞ = 0.267 of exact exchange, by the film's calculated ε∞, and HISS is a double range-separated hybrid. An even number of electrons was relaxed without spin, and then tested for a lower magnetic state in r²SCAN, but not in the hybrids. \"HSE06, relaxed\" is no single point, but has each structure converged again in HSE06. At each charge DFT relaxed starting structures about the site. Where a first round of those gave a form of the wanted sort, with an even number of electrons, a learned potential proposed more. The lowest form of that sort was taken, which needn't be the lowest in the cell. Where hops were searched, it then settled, step by step, into any lower minimum that it reaches with its charge kept, either over less than 0.2 eV or, if that minimum is no hop away, by a way no higher than its lowest hop. The film wasn't annealed about it. Only the ion F⁻ was searched, between the film's atoms or in the place of an O that it pushes out. The first starts lay within about 3.5 Å of the chosen O, and were followed wherever they relaxed to. A formation energy has the Fermi level at the same method's conduction edge, counts F from ½F₂ at rest, and has Kumagai and Oba's correction for a charge's images. The edges are from a 2×2×2 mesh through Γ. Electrons that spread over more than a quarter of the atoms are the band's, and give no value. Atoms' charges and spins, lengths and harmonic wavenumbers are r²SCAN's, the last with all but the defect's own atoms held. A free energy adds the ideal gases, those atoms' modes and an O₂'s spin states, less the chosen O's three modes for each O of the film that those atoms include or replace, and no other change in the film's vibrations or edges. To see whether the glass itself had relaxed, each of r²SCAN's forms was undone and relaxed, which can miss a gain. A form one hop away wasn't, and may include one. It's the end of a hop that was recorded, and others may end lower. In, Ga and Zn count as bonded to O, F or N within 2.65, 2.35 and 2.5 Å, and to Cl within 0.35 more. Two anions are bonded within 2.1 Å, or 2.3 with Cl. A metal's count of O leaves out an added O₂. Its bond to O is broken or made if it passes that length by 0.15 Å on both sides. Coordinates are in Å from the middle of the defect's anions, or from the O that has most of a lone hole, as are a form's distances to the chosen site and to other forms. The film's change leaves out any atom that is added or taken out, with its bonds.", "film's_making": "The film is modelled by 8 cubic, periodic and stoichiometric cells of 174 atoms, with no surface and no hydrogen of their own. A learned potential cooled each from a melt, at 10 K/ps from 1,900 to 700 K, at no pressure. r²SCAN relaxed the cells to zero pressure, though a cube keeps a shear stress of about 1 GPa, and aged them: it put a vacancy (neutral, and +2) or a proton at each O, or a hydride beside each metal atom, relaxed, undid that and relaxed again, and kept any form that was over 0.04 eV lower with no O–O or metal–metal bond. A wider search can still find lower ones. A sputtered or ALD film isn't made so, and its structure may differ.", "known_errors": "At 30 sites of ten such defects in three compositions, r²SCAN's search was repeated with up to twice the starts and other random shakes. Of their 55 forms, 51 kept their energy within 0.05 eV. The other four differed by 0.3 to 0.5 eV (20 to 35% of r²SCAN's mean gap), two each way, so a search can miss a lower form. In cells four times as large, relaxed again in r²SCAN at the lower cutoff and with no new search, 55 formation energies moved by 0.13 eV, and 39 levels by 0.12 (root mean squares; both about 9% of that gap). Those of charged added O, of two holes and of two trapped electrons moved by up to 0.5. At the same structures, 16 r²SCAN levels differed in VASP by 0.04 eV, and 47 formation energies by 0.08 (root mean squares; 3 and 6% of that gap).", "lab_check": "No energy or level of this defect in an amorphous film was compared with a measurement, so those and their trends with composition are unchecked. In crystals, the enthalpies of making ZnF₂ and GaF₃ from their metals' oxides and F₂, with O₂ given off, were compared with measured ones, at 298 K and with r²SCAN's harmonic modes. HSE06's were 2.5% off (0.05 eV for each F; a root mean square), within our bar of 0.2 eV, r²SCAN's and DD-PBE0's 3%, and HISS's 6%. HSE06's gap of amorphous InGaZnO₄ is 21% under measured ones, and DD-PBE0's and HISS's are 8 to 9% over.", "cell": {"atoms": "In36 Ga24 Zn12 O102", "side_Å": 13.09, "film's_density_g/cm³": 6.15}, "site": "cell 6, site 108, an O that was chosen at random, apart from its cell's others", "cell's_gap_eV": {"r²SCAN": 1.32, "HSE06": 2.42, "DD-PBE0": 3.28, "HISS": 3.38, "HSE06, relaxed": 2.48}, "calculated_static_permittivity_in_the_correction": 14.0, "charges": [{"charge": "−1", "starting_structures": "45", "it_is": "a fluoride ion", "its_anions": [{"atom": "F", "its_metals_(and_how_many_O_each_has)": "Zn at 2.09 Å (4 O), In at 2.15 Å (5 O), In at 2.34 Å (5 O)", "Bader_charge_e": -0.79}], "from_the_chosen_site_Å": 2.79, "film's_change": {"furthest_move": "O by 0.91 Å", "move_over_0.5_Å": "4 O and 1 In", "bonds_broken": "1 In–O, 1 Ga–O and 1 Zn–O", "bonds_made": "2 In–O and 1 Ga–O"}, "atoms_within_3.5_Å_xyz": "F 0.00 0.00 0.00; Zn 1.63 -1.24 0.40; In -1.45 -0.78 -1.38; In 1.20 1.70 -1.06; O 2.51 0.18 -0.56; O 0.24 0.42 -2.55; O -0.69 -1.23 2.21; O -2.62 0.52 -0.11; O 1.31 2.32 1.01; O -1.32 -2.70 -0.46; Ga -2.06 2.37 -0.11; O -0.58 2.92 -1.06; O 2.07 -0.54 2.36; Ga 1.56 1.27 2.53; O 1.56 -2.39 -1.54", "its_own_atoms'_wavenumbers_cm⁻¹": [380, 312, 226], "formation_energy_eV": {"r²SCAN": -3.08, "HSE06": -3.09, "DD-PBE0": -3.51, "HISS": -3.84, "HSE06, relaxed": -3.12}, "of_which_the_images'_correction_in_r²SCAN_eV": 0.11, "to_add_for_a_free_energy_eV": {"against": "1 bar of F₂", "100 °C": 0.33}}], "note_on_the_runs": "A run of rough relaxations has up to four, with the time of all and the steps of the longest.", "run_times": ["rough r²SCAN relaxations of a search, in our DFT code, 14 runs (174 to 175 atoms): 88 to 1,104 s each on 4 vCPUs (AMD EPYC, Intel Xeon).", "relaxations with a learned potential, and not DFT (175 atoms): 6 s on one shared H100.", "r²SCAN relaxation and single point, in our DFT code, 3 runs (174 to 175 atoms): 223 to 265 s each on 8 vCPUs (AMD EPYC).", "single points in HSE06, DD-PBE0, HISS, with the search for lower states, in our DFT code (175 atoms): 2,099 s on 16 vCPUs (Intel Xeon).", "HSE06 relaxation and single point, in our DFT code (175 atoms): 1,178 s on 16 vCPUs (Intel Xeon).", "r²SCAN force constants by finite differences, in our DFT code, 2 runs (174 to 175 atoms): 464 to 612 s each on 8 vCPUs (Intel Xeon).", "the molecule F₂ in each method, with its modes, in our DFT code (2 atoms): 270 s on 8 vCPUs (AMD EPYC).", "rough r²SCAN relaxations of a search, in our DFT code (174 atoms): 59 s on 8 vCPUs (AMD EPYC).", "single points in HSE06, DD-PBE0, HISS, with the search for lower states, in our DFT code (174 atoms): 38 s on one H200.", "HSE06 relaxation and single point, in our DFT code (174 atoms): 22 s on one H200.", "single points in r²SCAN, HSE06, DD-PBE0, HISS, with the search for lower states, in our DFT code (174 atoms): 124 s on one H200.", "single points in HSE06, with the search for lower states, in our DFT code (174 atoms): 36 s on one H200."]}